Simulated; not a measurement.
{"formula": "Ca2CuO2Cl", "space_group": "R-3m", "property": "Bader charges", "method": {"name": "r²SCAN, with Bader's analysis of the density", "program": "our DFT code", "known_error": "In our tests on over 100 crystals, our DFT code's and VASP's mean charges of an element differed by 0.01 e in the median, and by about 0.3 e at most, in perchlorates, where our DFT code's match a calculation with all the electrons."}, "notes": ["A Bader charge is not an oxidation state: in a salt it's usually smaller, and in an alloy it also counts how the atoms share the space.", "Our own script averages the atoms' charges, and gives any maximum of the density on a bond between two like atoms of a non-metal or metalloid to those atoms.", "The remaining notes are on the crystal's structure and ground state.", "r²SCAN binds monovalent Cu in oxides too weakly against divalent Cu and the metal, by about 0.1 eV for each Cu atom in our test against measurement. So it makes Cu₂O unstable against CuO and Cu, though the real one is stable.", "r²SCAN puts Cu's and Ag's filled d levels too high, so such a compound's gap is typically 0.8 to 1.5 eV too narrow, and can close."], "structure": {"cell": {"a": 3.73, "c": 26.934}, "sites": [["Ca", "6c", 0, 0, 0.2427], ["Cu", "3a", 0, 0, 0], ["O", "6c", 0, 0, 0.0669], ["Cl", "3b", 0, 0, 0.5]], "relaxed_in": "r²SCAN", "starting_structure": "a calculated one, made by putting other elements into a structure from the Materials Project or the Crystallography Open Database and relaxing it with the learned potential PET-OMat"}, "values": {"mean_charges_e": {"Ca": 1.57, "Cu": 0.46, "O": -1.37, "Cl": -0.84}, "mean_basin_volumes_Å3": {"Ca": 12.8, "Cu": 21.1, "O": 16.3, "Cl": 28.8}}, "ground_state": {"method": "r²SCAN", "program": "our DFT code", "energy_above_hull_meV_per_atom": 2, "magnetic_order": "none"}, "run_times": {"this_property": ["Our DFT code, r²SCAN single point with Bader charges (6 atoms, 432 k-points): 5 s on 4 vCPUs (Intel Xeon)."]}}